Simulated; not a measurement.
{"formula": "Sc4SnGeC", "space_group": "Cmcm", "property": "electric field gradients and quadrupole couplings", "method": {"name": "r²SCAN", "program": "dft", "known_error": "In our tests on 74 crystals, 83 quadrupole couplings of various elements lay typically 10% from the measured ones, and within 25% four times in five, though small ones can be far off."}, "notes": ["The gradients are for atoms at rest. Vzz is the tensor's principal value of largest size. A coupling is the size of eQVzz/h, for the isotope's tabulated quadrupole moment Q (Stone, IAEA, INDC(NDS)-0833, 2021). A site's number counts its element's sites in the structure's order.", "Spin–orbit coupling is left out, which can move the gradients at and beside Sn. In our tests it moved some heavy elements' by next to nothing, and Bi's in Bi₂Se₃ by over half."], "caution": "Some of these results are doubtful; see the notes after them.", "structure": {"cell": {"a": 6.208, "b": 14.576, "c": 6.214}, "sites": [["Sc", "4c", 0, 0.087, 0.25], ["Sc", "4c", 0, 0.4052, 0.25], ["Sc", "8d", 0.25, 0.25, 0], ["Sn", "4c", 0, 0.6054, 0.25], ["Ge", "4c", 0, 0.8876, 0.25], ["C", "4c", 0, 0.2477, 0.25]], "relaxed_in": "r²SCAN", "starting_structure": "a calculated one from the Alexandria database"}, "values": {"sites": {"Sc1": {"Vzz_1e21_V_per_m2": -5.13, "asymmetry": 0.23, "Vzz_axis": "along b (towards a neighbouring C)", "isotope": "45Sc", "quadrupole_coupling_size_MHz": 27.3, "highest_NQR_line_MHz": 5.82}, "Sc2": {"Vzz_1e21_V_per_m2": -5.88, "asymmetry": 0.18, "Vzz_axis": "along b (towards a neighbouring C)", "isotope": "45Sc", "quadrupole_coupling_size_MHz": 31.3, "highest_NQR_line_MHz": 6.68}, "Sc3": {"Vzz_1e21_V_per_m2": -11.3, "asymmetry": 0.03, "Vzz_axis": "towards a neighbouring C", "isotope": "45Sc", "quadrupole_coupling_size_MHz": 59.9, "highest_NQR_line_MHz": 12.8}, "Sn": {"Vzz_1e21_V_per_m2": -6.17, "asymmetry": 0.03}, "Ge": {"Vzz_1e21_V_per_m2": -4.41, "asymmetry": 0.03, "isotope": "73Ge", "quadrupole_coupling_size_MHz": 20.9, "highest_NQR_line_MHz": 3.49}, "C": {"Vzz_1e21_V_per_m2": 0.91, "asymmetry": 0.01}}}, "ground_state": {"method": "r²SCAN", "program": "dft", "energy_above_hull_meV_per_atom": 40, "magnetic_order": "none"}, "notes_on_the_results": {"notes": ["At Sn, Ge and C, a coarser mesh of k-points may change the gradient by up to a quarter, or by 0.04 × 10²¹ V/m² where it is small."]}, "run_times": {"this_property": ["r²SCAN single point with electric field gradients, 2 runs (14 atoms): 13 s (320 k-points) and 21 s (720 k-points) on 16 vCPUs (AMD EPYC)."]}}